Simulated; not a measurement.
{"formula": "Rh4GeAs3", "space_group": "Pm", "property": "electric field gradients and quadrupole couplings", "method": {"name": "r²SCAN", "program": "dft", "known_error": "In our tests on 74 crystals, 83 quadrupole couplings of various elements lay typically 10% from the measured ones, and within 25% four times in five, though small ones can be far off."}, "notes": ["The gradients are for atoms at rest. Vzz is the tensor's principal value of largest size. A coupling is the size of eQVzz/h, for the isotope's tabulated quadrupole moment Q (Stone, IAEA, INDC(NDS)-0833, 2021). A site's number counts its element's sites in the structure's order."], "caution": "Some of these results are doubtful; see the notes after them.", "values": {"sites": {"Rh1": {"Vzz_1e21_V_per_m2": 1.77, "asymmetry": 0.67}, "Rh2": {"Vzz_1e21_V_per_m2": -1.57, "asymmetry": 0.65}, "Rh3": {"Vzz_1e21_V_per_m2": -1.9, "asymmetry": 0.76}, "Rh4": {"Vzz_1e21_V_per_m2": -1.25, "asymmetry": 0.86}, "Ge": {"Vzz_1e21_V_per_m2": 9.1, "asymmetry": 0.8, "isotope": "73Ge", "quadrupole_coupling_size_MHz": 43.1, "highest_NQR_line_MHz": 6.8}, "As1": {"Vzz_1e21_V_per_m2": 9.62, "asymmetry": 0.98, "isotope": "75As", "quadrupole_coupling_size_MHz": 72.3, "highest_NQR_line_MHz": 41.6}, "As2": {"Vzz_1e21_V_per_m2": -8.03, "asymmetry": 0.99, "isotope": "75As", "quadrupole_coupling_size_MHz": 60.4, "highest_NQR_line_MHz": 34.8}, "As3": {"Vzz_1e21_V_per_m2": 10.5, "asymmetry": 0.73, "Vzz_axis": "at 88° to its shortest bond (to Rh)", "isotope": "75As", "quadrupole_coupling_size_MHz": 79.2, "highest_NQR_line_MHz": 43.0}}}, "structure": {"cell": {"a": 5.591, "b": 3.619, "c": 6.103, "beta": 90.09}, "sites": [["Rh", "1a", 0, 0, 0], ["Rh", "1a", 0.4993, 0, 0.8931], ["Rh", "1b", 0.0004, 0.5, 0.3916], ["Rh", "1b", 0.4979, 0.5, 0.499], ["Ge", "1a", 0.8043, 0, 0.6077], ["As", "1a", 0.3064, 0, 0.2813], ["As", "1b", 0.1875, 0.5, 0.777], ["As", "1b", 0.6959, 0.5, 0.1086]], "relaxed_in": "r²SCAN", "starting_structure": "a calculated one from the Open Quantum Materials Database"}, "ground_state": {"method": "r²SCAN", "program": "dft", "energy_above_hull_meV_per_atom": 7, "magnetic_order": "none"}, "notes_on_the_results": {"notes": ["By Löwdin's projections, As1's p orbital along the axis of Vzz holds 1.06 electrons, and the two across it 1.16 each on average; As2's p orbital along the axis of Vzz holds 1.19 electrons, and the two across it 1.11 each on average; As3's p orbital along the axis of Vzz holds 1.06 electrons, and the two across it 1.16 each on average. These counts move charge from anions to cations, so they compare only between sites with like neighbours, and to about 0.03 electron. In our tests an imbalance of under 0.2 electron followed the gradient poorly.", "At Rh1, Rh2, Rh3, Rh4 and Ge, a coarser mesh of k-points may change the gradient by up to a quarter, or by 0.04 × 10²¹ V/m² where it is small.", "Where the asymmetry is near 1, Vzz's sign and axis say little."]}, "run_times": {"this_property": ["r²SCAN single point with electric field gradients, 2 runs (8 atoms): 38 s (1,512 k-points) and 70 s (3,200 k-points) on 16 vCPUs (AMD EPYC).", "r²SCAN single point (8 atoms, 672 k-points): 25 s on 16 vCPUs (AMD EPYC).", "Together these used 35 vCPU-minutes."]}}